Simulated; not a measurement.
{"formula": "Nb2Ir2GeSi", "space_group": "Pm", "property": "band gap", "method": {"name": "HSE06, without phonons or spin–orbit coupling, but for the values that name the coupling", "program": "dft", "known_error": "In our tests on nine compounds of Pd, Pt or Ir without moments, none an oxide, fluoride or chloride, HSE06 missed the measured gap by 0.3 eV on average, either way."}, "notes": ["In our tests on eight semiconductors of Ru or Ir, HSE06's gaps were 0.3 eV wider than measured on average, and r²SCAN's were the nearer in six.", "HSE06's band edges were sought on its k-mesh, at points where the ground state's bands lie at or near their edges, and where its own levels pointed to a narrower gap. So a place that symmetry doesn't fix is usually taken from those bands, and is only rough.", "The change that spin–orbit coupling makes to the gap is from HSE06 made self-consistent with it.", "Coordinates of k are in the reciprocal axes of the conventional cell."], "structure": {"cell": {"a": 10.31, "b": 4.208, "c": 10.312, "beta": 109.46}, "sites": [["Nb", "1a", 0, 0, 0], ["Nb", "1a", 0.2485, 0, 0.7506], ["Nb", "1a", 0.4975, 0, 0.497], ["Nb", "1a", 0.7507, 0, 0.2496], ["Nb", "1b", 0.1243, 0.5, 0.3738], ["Nb", "1b", 0.3743, 0.5, 0.1236], ["Nb", "1b", 0.6254, 0.5, 0.8754], ["Nb", "1b", 0.8725, 0.5, 0.6242], ["Ir", "1a", 0.0011, 0, 0.2474], ["Ir", "1a", 0.2468, 0, 0.9997], ["Ir", "1a", 0.4993, 0, 0.7495], ["Ir", "1a", 0.7447, 0, 0.4958], ["Ir", "1b", 0.1228, 0.5, 0.6282], ["Ir", "1b", 0.3731, 0.5, 0.3694], ["Ir", "1b", 0.6287, 0.5, 0.1276], ["Ir", "1b", 0.8771, 0.5, 0.8773], ["Ge", "1a", 0.5, 0, 0.0001], ["Ge", "1a", 0.7491, 0, 0.7492], ["Ge", "1a", 0.9986, 0, 0.4994], ["Ge", "1b", 0.3734, 0.5, 0.6237], ["Si", "1a", 0.2491, 0, 0.2482], ["Si", "1b", 0.1237, 0.5, 0.875], ["Si", "1b", 0.6237, 0.5, 0.3731], ["Si", "1b", 0.8757, 0.5, 0.1248]], "relaxed_in": "r²SCAN", "starting_structure": "a calculated one from the Open Quantum Materials Database"}, "values": {"band_gap_eV": 1.2, "gap_type": "indirect", "valence_top_at": "zone-boundary point k = (0.5, 0, −0.5)", "conduction_bottom_at": "zone-boundary point k = (0, 0.5, 0)", "least_direct_gap_eV": 1.59, "least_direct_gap_at": "near k = (0.09, 0.5, −0.09)", "band_gap_with_spin_orbit_eV": 1.17, "least_direct_gap_with_spin_orbit_eV": 1.55}, "ground_state": {"method": "r²SCAN", "program": "dft", "energy_above_hull_meV_per_atom": 45, "band_gap_eV": 0.74, "band_gap_with_spin_orbit_eV": 0.72, "magnetic_order": "none"}, "run_times": {"this_property": ["HSE06 single point with band energies (24 atoms, 48 k-points, bands at 6 k-points): 1.9 min on 32 vCPUs (Intel Xeon).", "HSE06 single point with band energies (24 atoms, 12 k-points, bands at 3 k-points): 70 s on 16 vCPUs (Intel Xeon).", "HSE06+SOC single point with band energies (24 atoms, 12 k-points, bands at 3 k-points): 4.9 min on 32 vCPUs (Intel Xeon).", "Together these used 3.9 vCPU-hours."]}}